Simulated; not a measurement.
{"formula": "HoSb", "space_group": "Fm-3m", "property": "relaxed structure and formation energy", "method": {"name": "r²SCAN+rVV10", "program": "our DFT code", "known_error": "On compounds with a large volume per atom in our tests, it missed measured formation enthalpies by 0.06 eV per atom and volumes by 1.7% on average. Its competing phases and elements may have used one too. Put on one zero, their energies agreed within 0.13 meV per atom in nine of ten, but about one magnetic run in fifty ended in another state."}, "notes": ["A learned potential took the relaxation's first steps, and DFT finished it. No distortion of lower symmetry was looked for, except any that an order of spins or orbitals brings, so the crystal may be unstable against one.", "The values with spin–orbit coupling rest on a further run, with no atom moved. All the others leave it out. The coupling's change in the states at the Fermi level is from a coarse mesh of k-points, which in our tests left it up to 0.06 per eV per atom off.", "The hull is built from a list of measured and predicted phases of these elements, in the same method. Most of those were relaxed by a learned potential and then loosely by DFT, which in a few left the potential's cell as it was.", "The states at the Fermi level are averaged over about 0.1 eV.", "Our list of phases has no other structure of this formula, so none was compared.", "Ho is calculated as trivalent, with its 4f electrons held in the core, so their moment and levels are left out. Its PAW file is pslibrary's, regenerated with an added f projector that was set by agreement with VASP.", "Its values with spin–orbit coupling are our DFT code's without it, plus the changes that VASP finds in r²SCAN, since our DFT code can't add it with our PAW files that hold 4f electrons in the core."], "structure": {"cell": {"a": 6.131}, "sites": [["Ho", "4a", 0, 0, 0], ["Sb", "4b", 0.5, 0.5, 0.5]], "relaxed_in": "r²SCAN+rVV10", "before_relaxation": {"source": "a measured one from the Crystallography Open Database", "space_group": "Fm-3m", "cell": {"a": 6.13}, "sites": [["Ho", "4a", 0, 0, 0], ["Sb", "4b", 0.5, 0.5, 0.5]]}}, "values": {"formation_energy_eV_per_atom": -1.364, "energy_above_hull_meV_per_atom": 0, "band_gap_eV": 0.0, "states_at_fermi_level_per_eV_per_atom": 0.11, "unenhanced_sommerfeld_coefficient_mJ_per_K2_per_mol_of_atoms": 0.27, "density_g_per_cm3": 8.26, "volume_Å3_per_atom": 28.8, "magnetic_order_without_4f_moments": "none", "formation_energy_with_spin_orbit_eV_per_atom": -1.361, "band_gap_with_spin_orbit_eV": 0.0, "states_at_fermi_level_with_spin_orbit_per_eV_per_atom": 0.11, "dimensions_of_bonding": 3, "is_polar": false, "nearest_neighbours_Å": {"Ho–Sb": 3.07}, "neighbours": {"Ho": "6 Sb at 3.07 Å [octahedron]", "Sb": "6 Ho at 3.07 Å [octahedron]"}, "lowest_mixture_of_other_formulas": [{"formula": "Ho4Sb3", "space_group": "I-43d", "share_of_atoms": 0.7, "formation_energy_eV_per_atom": -1.163, "structure_is_from": "the Materials Project"}, {"formula": "HoSb2", "space_group": "Cmce", "share_of_atoms": 0.3, "formation_energy_eV_per_atom": -0.864, "structure_is_by_analogy": true}], "energy_above_that_mixture_meV_per_atom": -291}, "measured": ["Measured at an unlisted temperature: a = 6.130 Å (Wyckoff, Crystal Structures, volume 1, 1963; COD 9008647). The relaxed volume is 0.1% larger.", "The measured magnetic order is antiferromagnetic, in an MnO-type pattern, by neutron diffraction, at low temperature (quoted by Hosen et al., Scientific Reports, 2020). The calculation holds the 4f electrons of Ho in the core, and so leaves out their moments.", "The measured ordered moment of its Ho atoms is 9.3 μB, at a low temperature, by neutron diffraction (Wilkinson et al., Journal of the Physical Society of Japan, 1962). The calculation holds the 4f electrons of Ho in the core, and so leaves out their moments.", "The measured Néel temperature is about 5.7 K, by magnetisation, on a single crystal (Zhang et al., arXiv:2104.12054, 2021). The calculation holds the 4f electrons of Ho in the core, and so leaves out their moments.", "A real order can be non-collinear, or repeat over a longer distance than any of the few arrangements that are calculated.", "An ordered moment that is measured by neutrons includes the orbital part, and in an antiferromagnet is lowered by zero-point fluctuations of the spins, while a calculated one is the spin within a sphere.", "Measured: volume 28.79 Å³/atom (diffraction)."], "notes_on_the_results": {"notes": ["The formation energy is relative to hcp Ho (with weak ferromagnetic 5d moments in r²SCAN+rVV10; another order or stacking of that metal may lie slightly lower) and rhombohedral Sb.", "The relaxed crystal is itself among the listed phases, one from the Materials Project, and the Materials Project or the COD lists a sample in its space group.", "Formation energies here have false steps from one lanthanide to the next. The energy above the hull mostly cancels these steps. These calculations overstate the lanthanides' contraction. In our r²SCAN tests against measured cells, insulators' volumes were typically 2% too large with Pr or Nd and 1 to 2% too small with Dy to Tm, against 0.5% too large with Y, La or Lu.", "No lower state came from starting with parallel spins.", "Its electrons could fill whole bands, but these overlap the next by at least 1.07 eV.", "In r²SCAN+rVV10 the crystal came out without moments, but a metal with much Ho can have a lower state with weak 5d moments, as the element has. Its formation energy, and any height above the hull, would then be slightly too high."]}, "run_times": {"relaxation_and_ground_state": ["Our DFT code, r²SCAN+rVV10 single point, 4 runs (2 atoms): from 4 s (6×6×6 k-mesh, spin-polarised) to 5 s (1,024 k-points, spin-polarised, light settings) on 4 vCPUs (AMD EPYC), summing to 18 s.", "Our DFT code, r²SCAN+rVV10 relaxation, 2 runs (2 atoms, 4 steps): 7 s (12×12×12 k-mesh) and 9 s (15×15×15 k-mesh) on 4 vCPUs (AMD EPYC).", "Our DFT code, r²SCAN+rVV10 single point with band energies (2 atoms, 9×9×9 k-mesh, bands at 132 k-points): 8 s on 4 vCPUs (AMD EPYC)."]}}